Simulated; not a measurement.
{"formula": "Y12Si5S28", "space_group": "P1", "property": "orbital make-up of the electronic states", "method": {"name": "r²SCAN, with Löwdin's projections of the states", "program": "our DFT code", "known_error": "In our tests on 61 crystals, our DFT code and VASP agreed within 0.05 eV on a centre and 1 point on a share nine times in ten, but another choice of orbitals often changes a share by 10 to 60% of itself, and typically moves a centre by 0.1 eV, or by 0.3 for an early metal's d and 0.7 for a metal's p."}, "notes": ["Our DFT code projects the states on free atoms' orbitals, made orthogonal by Löwdin's method, and our own script averages over energy, so counts and shares are approximate.", "A shell's centre is the mean energy of the middle 80% of its filled states, over all its element's atoms, and its marks are the means around their 10% and 90% points. Its count includes its share of the bonds, so a formally empty shell has one too.", "Energies are from the valence-band top, and states are counted down to −17 eV. A shell may have gaps between its marks, so its centre is a mean and needn't be a level. Weight in a distant band can pull a mark far out, and the centre too.", "The shares of the highest filled and the lowest empty state are means over any states that are degenerate with them. Those within 0.3 eV can differ, since a flatter band nearby can outweigh that state.", "The d shell of Y is wide enough to take in part of the neighbours' states, so its weight in the filled states can be too high.", "The remaining notes are on the crystal's structure and ground state.", "The gap in r²SCAN is typically 20 to 30% too narrow, by our tests."], "caution": "Some of these results are doubtful; see the notes after them.", "structure": {"cell": {"a": 9.775, "b": 11.329, "c": 11.342, "alpha": 61.04, "beta": 64.49, "gamma": 64.45}, "sites": [["Y", "1a", 0, 0, 0], ["Y", "1a", 0.0014, 0.5176, 0.4631], ["Y", "1a", 0.0893, 0.2352, 0.1769], ["Y", "1a", 0.1002, 0.6959, 0.7004], ["Y", "1a", 0.213, 0.5754, 0.0617], ["Y", "1a", 0.2358, 0.0849, 0.5371], ["Y", "1a", 0.5041, 0.9524, 0.95], ["Y", "1a", 0.5174, 0.4734, 0.4186], ["Y", "1a", 0.6457, 0.3409, 0.7893], ["Y", "1a", 0.6485, 0.8095, 0.3023], ["Y", "1a", 0.7284, 0.0433, 0.4975], ["Y", "1a", 0.7391, 0.5311, 0.0153], ["Si", "1a", 0.2044, 0.3474, 0.738], ["Si", "1a", 0.2019, 0.857, 0.2494], ["Si", "1a", 0.5365, 0.2731, 0.1543], ["Si", "1a", 0.5348, 0.7752, 0.6592], ["Si", "1a", 0.8706, 0.9897, 0.7744], ["S", "1a", 0.0057, 0.9857, 0.5528], ["S", "1a", 0.0341, 0.5033, 0.9946], ["S", "1a", 0.1047, 0.8358, 0.8418], ["S", "1a", 0.1243, 0.3298, 0.3345], ["S", "1a", 0.2004, 0.6727, 0.4296], ["S", "1a", 0.2042, 0.1674, 0.9237], ["S", "1a", 0.2822, 0.8141, 0.0621], ["S", "1a", 0.2926, 0.3109, 0.5481], ["S", "1a", 0.3382, 0.9785, 0.2205], ["S", "1a", 0.3565, 0.4587, 0.7026], ["S", "1a", 0.3899, 0.8031, 0.5455], ["S", "1a", 0.3973, 0.3048, 0.0343], ["S", "1a", 0.4486, 0.4606, 0.1963], ["S", "1a", 0.4476, 0.9648, 0.6981], ["S", "1a", 0.5296, 0.5975, 0.8468], ["S", "1a", 0.5425, 0.0845, 0.3325], ["S", "1a", 0.6064, 0.6831, 0.1798], ["S", "1a", 0.6449, 0.146, 0.7083], ["S", "1a", 0.7105, 0.5078, 0.5121], ["S", "1a", 0.7209, -0.002, 1.0024], ["S", "1a", 0.7634, 0.7781, 0.5156], ["S", "1a", 0.7659, 0.2756, 0.0097], ["S", "1a", 0.7716, 0.3006, 0.306], ["S", "1a", 0.7803, 0.805, 0.8102], ["S", "1a", 0.9603, 0.1693, 0.7311], ["S", "1a", 0.9638, 0.716, 0.214], ["S", "1a", 0.9738, 0.49, 0.7338], ["S", "1a", 0.9758, 0.0072, 0.2493]], "relaxed_in": "r²SCAN", "starting_structure": "a calculated one from the Materials Project"}, "values": {"filled_shells": {"Y 4d": {"electrons_per_atom": 1.7, "centre_eV": null, "lower_mark_eV": null, "upper_mark_eV": -1.0}, "Si 3p": {"electrons_per_atom": 2.2, "centre_eV": null, "lower_mark_eV": null, "upper_mark_eV": -2.8}, "S 3p": {"electrons_per_atom": 4.7, "centre_eV": -2.35, "lower_mark_eV": -4.9, "upper_mark_eV": -0.7}}, "shares_within_0.3_eV_of_the_valence_band_top_percent": {"S 3p": 90, "Y 4d": 7, "the rest": 3}, "shares_within_0.3_eV_of_the_conduction_band_bottom_percent": {"Y 4d": 32, "S 3p": 27, "Si 3p": 1, "the rest": 40}, "shares_of_the_highest_filled_state_percent": {"S 3p": 90, "Y 4d": 7, "the rest": 2}, "shares_of_the_lowest_empty_state_percent": {"Y 4d": 36, "S 3p": 23, "Si 3p": 1, "the rest": 40}}, "ground_state": {"method": "r²SCAN", "program": "our DFT code", "energy_above_hull_meV_per_atom": 14, "magnetic_order": "none"}, "notes_on_the_results": {"notes": ["Part of Y 4d lies far down, among the s bands, which pull its lower mark down to −11.8 eV, and can pull its centre too, which comes out at −3.47 eV, so neither is given as a value.", "Part of Si 3p lies far down, among the s bands, which pull its lower mark down to −12.7 eV, and can pull its centre too, which comes out at −7.08 eV, so neither is given as a value.", "The rest of the states lies in shells that aren't named, such as most elements' outer s, or in no orbital, as between the atoms. At the conduction-band bottom it is so large that the named shells are a poor description. Most metals' empty p shells aren't projected on, so their neighbours' counts and shares take in part of that weight."]}, "run_times": {"this_property": ["Our DFT code, r²SCAN single point with density of states (45 atoms, 3×3×3 k-mesh, 252-point k-mesh for the density of states): 12 min on 16 vCPUs (AMD EPYC)."]}}